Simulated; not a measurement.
{"formula": "WNiPt2", "space_group": "Pmmm", "property": "relaxed structure and formation energy", "method": {"name": "r²SCAN", "program": "our DFT code", "known_error": "On alloys and other crystals with few anions or none in our tests, it missed measured formation enthalpies by 0.05 eV per atom and volumes by 1.5% on average. Its competing phases and elements may have used any of our builds. Put on one zero, their energies agreed within 0.13 meV per atom in nine of ten, but about one magnetic run in fifty ended in another state."}, "notes": ["A learned potential took the relaxation's first steps, and DFT finished it. No distortion of lower symmetry was looked for, except any that an order of spins or orbitals brings, so the crystal may be unstable against one.", "The values with spin–orbit coupling rest on a further run, with no atom moved. All the others leave it out. In our tests on six compounds, our DFT code and VASP differed by 0.01 eV per atom on average in the coupling's effect on the formation energy.", "The hull is built from a list of measured and predicted phases of these elements, in the same method. Most of those were relaxed by a learned potential and then loosely by DFT, which in a few left the potential's cell as it was.", "In our tests the cohesive energies of 22 transition metals missed by 0.4 eV per atom on average, and a compound carries its elements' errors in proportion.", "The states at the Fermi level are averaged over about 0.1 eV.", "The formation energy is relative to bcc W, ferromagnetic fcc Ni and fcc Pt.", "Our list of phases has no other structure of this formula, so none was compared."], "values": {"formation_energy_eV_per_atom": -0.216, "energy_above_hull_meV_per_atom": 57, "cohesive_energy_eV_per_atom": 6.21, "band_gap_eV": 0.0, "states_at_fermi_level_per_eV_per_atom": 0.69, "unenhanced_sommerfeld_coefficient_mJ_per_K2_per_mol_of_atoms": 1.62, "density_g_per_cm3": 18.58, "volume_Å3_per_atom": 14.13, "magnetic_order": "none", "formation_energy_with_spin_orbit_eV_per_atom": -0.204, "band_gap_with_spin_orbit_eV": 0.0, "states_at_fermi_level_with_spin_orbit_per_eV_per_atom": 0.67, "dimensions_of_bonding": 3, "is_polar": false, "nearest_neighbours_Å": {"Pt–Pt": 2.63, "W–Ni": 2.67}, "neighbours": {"W": "2 Ni at 2.67 Å, 8 Pt at 2.73 Å and 2 W at 2.74 Å [cuboctahedron]", "Ni": "2 W at 2.67 Å, 8 Pt at 2.71 Å and 2 Ni at 2.74 Å [cuboctahedron]", "Pt": "4 Pt (1 at 2.63, 1 at 2.71 and 2 at 2.74 Å), 4 Ni at 2.71 Å and 4 W at 2.73 Å [cuboctahedron]"}, "lowest_mixture_of_other_formulas": [{"formula": "W2Ni3Pt4", "space_group": "C2/m", "share_of_atoms": 0.75, "formation_energy_eV_per_atom": -0.249, "structure_is_from": "Alexandria"}, {"formula": "WPt2", "space_group": "Immm", "share_of_atoms": 0.25, "formation_energy_eV_per_atom": -0.348, "structure_is_from": "the Materials Project"}], "energy_above_that_mixture_meV_per_atom": 57}, "structure": {"cell": {"a": 2.736, "b": 3.866, "c": 5.345}, "sites": [["W", "1a", 0, 0, 0], ["Ni", "1c", 0, 0, 0.5], ["Pt", "2t", 0.5, 0.5, 0.2537]], "relaxed_in": "r²SCAN", "before_relaxation": {"source": "a calculated one from the Alexandria database", "space_group": "Pmmm", "cell": {"a": 2.764, "b": 3.893, "c": 5.399}, "sites": [["W", "1a", 0, 0, 0], ["Ni", "1c", 0, 0, 0.5], ["Pt", "2t", 0.5, 0.5, 0.2532]]}}, "notes_on_the_results": {"notes": ["No lower state came from starting with parallel or opposed spins."]}, "run_times": {"relaxation_and_ground_state": ["The learned potential PET-OMat, first guess at the structure, which DFT may not use (4 atoms): 8 s on 4 vCPUs (Intel Xeon).", "Our DFT code, r²SCAN single point, 13 runs: from 6 s (4 atoms, 560 k-points, light settings) to 31 s (8 atoms, 320 k-points, spin-polarised, light settings) on 4 vCPUs (Intel Xeon), summing to 3.5 min.", "Our DFT code, r²SCAN relaxation (4 atoms, 630 k-points, 5 steps): 21 s on 4 vCPUs (Intel Xeon).", "Our DFT code, r²SCAN relaxation (4 atoms, 3,672 k-points, 5 steps): 17 s on 16 vCPUs (Intel Xeon).", "Our DFT code, r²SCAN single point with band energies (4 atoms, 700 k-points, bands at 600 k-points): 53 s on 4 vCPUs (Intel Xeon).", "Our DFT code, r²SCAN single point with density of states (4 atoms, 2,592 k-points): 46 s on 4 vCPUs (Intel Xeon).", "Our DFT code, r²SCAN+SOC single point with density of states (4 atoms, 2,592 k-points): 21 s on 16 vCPUs (AMD EPYC).", "Together these used 33 vCPU-minutes."]}}